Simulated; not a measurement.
{"subject": "Diffusion of one Os adatom on bare WC(0001), ending in W", "series": ["Adatoms on bare WC(0001), ending in W, in which the adatom changes", "Os adatoms on bare faces of compounds and semiconductors, in which the substrate changes"], "substrate": "The cell has W₄₈C₃₆ and one adatom, in 10.07 × 10.07 Å at 120°, and is 24.0 Å high. The slab was cut from the bulk crystal, with 7 atomic layers, and W outermost on both sides. The lowest 3 are held at the bulk's places. Its lattice constants are r²SCAN+rVV10's. The clean slab was relaxed in each semilocal method, also from one random shake, which found nothing lower by over 0.02 eV.", "method": {"r²SCAN+rVV10": "Plane-wave PAW in the DFT code, with a cutoff of 570 eV (the middle of a smooth one), 3 × 3 k-points centred on Γ, Gaussian smearing of 0.15 eV extrapolated to zero, and a dipole correction. Spin is collinear, with a free moment. Each site and saddle is converged to 0.03 eV/Å on DFT's own forces, and each saddle's DFT curvature along its path is negative or nearly zero, unless a doubt says otherwise. Forces had an SCF tolerance of 1e-6 eV an atom, which is looser than the default. Each energy had the default, and the program's search for lower electronic states.", "rev-vdW-DF2": "Converged in the same way in the same cell, with a cutoff of 420 eV. Its points began at r²SCAN+rVV10's, and it had no search of its own for other sites or paths.", "RPBE": "Converged in the same way in the same cell, with a cutoff of 420 eV. Its points began at r²SCAN+rVV10's, and it had no search of its own for other sites or paths.", "search": "The learned potential PET-MAD-S v1.6.0, corrected to this case's 13 r²SCAN+rVV10 points, proposed the structures. From 6 unlike places it found 2 sites and traced 2 paths between sites. Exchange with the surface's atoms isn't covered. Every energy here is DFT's, but which sites a saddle joins, and the stability of each point in other directions, rest on that corrected potential.", "left_out": "The energies have no zero-point or thermal part, and no spin–orbit coupling. The cell is neutral, and the surface has no defects but those named."}, "known_errors": ["Against 87 measured barriers on flat faces, mostly of metals, r²SCAN+rVV10's median error is 26% (0.08 eV), more often too high than too low, which misses our mark of 20%. Between cases that share an adatom or a substrate and differ by over 0.1 eV, it has the right order in 169 of 186 pairs, with a mean error of 47% of the mean difference. The measurements have errors too, and those of different laboratories sometimes differ severalfold. Only 9 of them aren't on metals (Ge(001), Si(001), TiO2(110), graphene), and there the median error is 31% (0.09 eV), or 26% in PBEsol.", "Against 26 measured adsorption energies of metal atoms, nearly all on metals, r²SCAN+rVV10's median error is 26% (0.53 eV; always guessing the measured median gives 15%), and it binds too strongly in 21. That misses our mark of 10%.", "A harder search from other starts, begun on another potential, was made for 19 random cases of this sort (4 slower ones, on the less symmetric faces above all, had not ended, and may do worse). It changed 1 of 18 barriers by over 0.03 eV (+0.12 eV), and 3 more had a value in only one of the searches. Rearranged structures are only met by chance, and it met one over 0.1 eV below the usual search's lowest in 4 of those cases. In one its lowest site was 0.1 eV (3%) lower.", "Thicker or wider slabs of this sort weren't tried with an adatom."], "meanings": "An adsorption energy is from the clean slab and the free atom, and is negative where the atom binds. A barrier for hopping is the highest saddle on the lowest route that was found from the adatom's lowest site to a copy of it, less that site's energy. A structure counts as rearranged, and not as a site, if an atom of the slab has left its place, or if the adatom lies over 2 Å below where it would touch the slab from above (by covalent radii).", "energies_eV": {"barrier for hopping, in the easiest direction": {"r²SCAN+rVV10": 0.749, "rev-vdW-DF2": 0.8, "RPBE": 0.766}, "adsorption energy": {"r²SCAN+rVV10": -7.257, "rev-vdW-DF2": -7.667, "RPBE": -6.617}}, "agreement_between_methods": ["The barrier for hopping spans 0.051 eV among these 3 methods, or 7% of their mean size.", "The adsorption energy spans 1.050 eV among these 3 methods, or 15% of their mean size.", "They agree on the sign of each energy that more than one of them gives."], "rates_per_second": {"about": "At 25, 100, 250 and 400 °C, for crossing one copy of that saddle from the site that its barrier counts from, by transition-state theory with no tunnelling or recrossing. Every method takes r²SCAN+rVV10's prefactors, which treat the adatom alone, on a held slab, as a quantum harmonic oscillator. The prefactors haven't been checked against measurements, and an error of 0.1 eV in a barrier changes a rate 49-fold at 25 °C and 5.6-fold at 400 °C.", "hopping, in the easiest direction": {"prefactor": "2.8e12, 2.7e12, 2.7e12, 2.7e12 (from vibrations of 2.9, 2.9 and 5.9 THz at the site, and 3.5 and 5.3 THz across the saddle)", "r²SCAN+rVV10": "6.0e-1, 2.1e2, 1.7e5, 6.7e6", "rev-vdW-DF2": "8.3e-2, 4.3e1, 5.4e4, 2.8e6", "RPBE": "3.1e-1, 1.2e2, 1.1e5, 5.0e6", "fastest_over_slowest": "7.3, 4.9, 3.1, 2.4"}}, "routes_in_r²SCAN+rVV10": {"barrier for hopping, in the easiest direction": "Routes of this height span the whole plane. On the corrected potential one of them has 2 moves, of 1.7 and 1.7 Å, and advances by (-2.5, -1.4) Å."}, "sites_and_saddles_in_r²SCAN+rVV10": {"lowest site": {"nearest_neighbours_A": "3 W at 2.46", "height_over_the_clean_slab's_outermost_atom_A": 1.83, "most_displaced_atom_of_the_slab": "W, by 0.06 Å", "adatom's_Bader_charge_e": -0.77, "adatom's_Hirshfeld_moment_muB": 0.0, "change_in_the_work_function_eV": -0.71, "atoms_around_the_adatom_A": "Os 0.00 0.00 0.00; W 0.85 1.47 -1.77; W -1.70 0.00 -1.77; W 0.85 -1.47 -1.77; C 0.00 0.00 -3.16; W -1.68 2.91 -1.82; W 3.37 0.00 -1.82; W -1.68 -2.91 -1.82"}, "saddle of the hop": {"energy_over_the_lowest_site_eV": 0.749, "nearest_neighbours_A": "2 W at 2.38, 1 W at 2.84", "height_over_the_clean_slab's_outermost_atom_A": 1.83, "most_displaced_atom_of_the_slab": "W, by 0.09 Å", "adatom's_Bader_charge_e": -0.86, "adatom's_Hirshfeld_moment_muB": 0.17, "cell's_moment_muB": 0.31, "change_in_the_work_function_eV": -0.7, "adatom's_rough_share_of_the_motion_along_the_path": 0.95, "atoms_around_the_adatom_A": "Os 0.00 0.00 0.00; W -1.22 -0.98 -1.80; W 1.45 0.57 -1.80; W -1.12 1.94 -1.74; W 1.37 -2.37 -1.78; C 0.54 -0.94 -3.16; C -1.99 0.52 -3.18; C 0.55 1.98 -3.18; W -3.67 0.53 -1.84; W 1.38 3.45 -1.84"}, "other site 1": {"energy_over_the_lowest_site_eV": 0.615, "nearest_neighbours_A": "3 W at 2.48", "height_over_the_clean_slab's_outermost_atom_A": 1.84, "most_displaced_atom_of_the_slab": "W, by 0.07 Å", "adatom's_Bader_charge_e": -0.86, "adatom's_Hirshfeld_moment_muB": 1.1, "cell's_moment_muB": 2.42, "change_in_the_work_function_eV": -0.63, "atoms_around_the_adatom_A": "Os 0.00 0.00 0.00; W 1.72 0.00 -1.78; W -0.86 1.49 -1.78; W -0.86 -1.49 -1.78; C 0.84 -1.46 -3.17; C 0.84 1.46 -3.17; C -1.68 0.00 -3.17; W 1.69 2.93 -1.83; W 1.69 -2.93 -1.83; W -3.38 0.00 -1.83"}}, "clean_surface": {"work_function_eV": {"r²SCAN+rVV10": 5.18, "rev-vdW-DF2": 5.11, "RPBE": 4.81}, "top_layer's_d_band_centre_from_the_Fermi_level_eV": {"r²SCAN+rVV10": {"W": 0.45}}}, "free_atom": {"moment_muB": {"r²SCAN+rVV10": 4.0, "rev-vdW-DF2": 4.0, "RPBE": 4.0}}, "run_times": ["r²SCAN+rVV10 relaxation of a clean slab (84 atoms): 477 s on 16 vCPUs (Intel Xeon).", "search for sites and paths on the learned potential PET-MAD-S v1.6.0 (85 atoms): 112 s on 8 vCPUs (AMD EPYC).", "r²SCAN+rVV10 single points that steer the search in the DFT code, 3 runs (85 atoms): 13 to 23 s each on one H100.", "search for sites and paths on the learned potential PET-MAD-S v1.6.0, corrected to the DFT points so far, 3 runs (85 atoms): 117 to 294 s each on 8 vCPUs (AMD EPYC).", "r²SCAN+rVV10 points that settle a minimum, and its search for lower states, in the DFT code, 2 runs (85 atoms): 54 to 71 s each on one H100.", "r²SCAN+rVV10 points that settle a saddle, and its search for lower states, in the DFT code (85 atoms): 62 s on one H100.", "r²SCAN+rVV10 single point of a clean slab, with the search for lower states, in the DFT code (84 atoms): 519 s on 16 vCPUs (AMD EPYC).", "r²SCAN+rVV10 states of a free atom in the DFT code (1 atoms): 363 s on 8 vCPUs (AMD EPYC).", "r²SCAN+rVV10 single points for the adatom's vibrations in the DFT code, 2 runs (85 atoms): 25 to 58 s each on one H100.", "rev-vdW-DF2 relaxation of a clean slab, 2 runs (84 atoms): 36 to 369 s each on 16 vCPUs (AMD EPYC).", "rev-vdW-DF2 single point of a clean slab, with the search for lower states, in the DFT code (84 atoms): 295 s on 16 vCPUs (AMD EPYC).", "rev-vdW-DF2 states of a free atom in the DFT code (1 atoms): 43 s on 8 vCPUs (AMD EPYC).", "rev-vdW-DF2 points that settle a minimum, and its search for lower states, in the DFT code (85 atoms): 29 s on one H100.", "rev-vdW-DF2 points that settle a saddle, and its search for lower states, in the DFT code (85 atoms): 37 s on one H100.", "RPBE relaxation of a clean slab, 2 runs (84 atoms): 22 to 275 s each on 16 vCPUs (AMD EPYC).", "RPBE single point of a clean slab, with the search for lower states, in the DFT code (84 atoms): 259 s on 16 vCPUs (AMD EPYC).", "RPBE states of a free atom in the DFT code (1 atoms): 55 s on 8 vCPUs (AMD EPYC).", "RPBE points that settle a minimum, and its search for lower states, in the DFT code (85 atoms): 34 s on one H100.", "RPBE points that settle a saddle, and its search for lower states, in the DFT code (85 atoms): 45 s on one H100."]}